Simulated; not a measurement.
{"series": "Guests making the same hops into vacancies of amorphous Ti₄₇N₃₃O₂₀, in which only the guest changes", "guest": "Rh", "host": "amorphous Ti₄₇N₃₃O₂₀", "what": "One Rh atom on a site of Ti, hopping into a vacancy of that site's element beside it. A real glass needn't diffuse by vacancies, which can close up, above all when it's warm.", "method": "Plane-wave PAW DFT in our DFT code, in neutral cells at the host's own lattice, with a Gaussian smearing of 0.1 eV and no vibrational terms. r²SCAN relaxed the atoms to about 0.025 eV/Å, and ran climbing-image elastic bands to 0.06, at the one k-point (¼, ¼, ¼) and without the program's default test that a top has only one unstable direction. Its energies are single points with a search for lower electronic states, on a shifted 2×2×2 mesh, with a smooth cutoff centred on 540 eV, and are extrapolated to no smearing. PBEsol and RPBE have the same structures, scaled to the host's volume in that functional, with no relaxation or search of their own, so a very low barrier can come out negative. They start from r²SCAN's state, or for a foreign guest from V to Ni afresh, with a moment on it.", "search": "The learned potential PET-MAD-S 1.6 tried 24 random vacancies, each with up to three of its nearest like atoms. 20 stayed open at both ends of a hop with a barrier, and each took its easiest such hop. r²SCAN ran 12 of them for the host's own atom, and these are among those that it confirmed. So they aren't a fair sample of all its sites, and probably favour that atom over a guest. A guest starts from that atom's band. The potential also relaxed three bowed paths for it, and r²SCAN ran the lowest that went another way, if that was about as low. Other neighbours' hops, and the vacancy's way back round the guest, weren't tried.", "definitions": "The substitution energy is that of exchanging a host atom for the guest, with both elements as reservoirs. It and the binding count from any lower state to which the host relaxed once its atom was put back (host_settled_by_eV). A vacancy's formation energy is against its own element too. The binding is positive where the guest makes the vacancy cheaper to form. The barrier is the path's top over its start. The activation over the host's own atom is the guest's barrier, less that atom's on the same hop and less the binding. An element's reference is its crystal, relaxed in each functional: face-centred cubic Rh; hexagonal close-packed Ti. A rate is (kT/h) exp(−barrier/kT), with that prefactor assumed, for a guest that is already at the start. It ignores the hop back, and so is no rate of diffusion. Neighbours lie within 0.45 Å of the sum of the two covalent radii. Charges and volumes are Bader's, and are null where the program warned of unstable basins at or beside the guest, and for Be, whose charges proved erratic. Moments are Hirshfeld's, and in a host that is otherwise no magnet a small one on the cell alone may be an artefact. atoms_near lists those within 3.6 Å of the guest, by their x, y and z from it in Å. band is at the one k-point, and gives each image's distance of the guest from its start in Å, and its energy in eV. Of the other bands, an unfinished one was usually stopped as too high, so its top is no saddle, and one to no well ends under 0.05 eV below its top. band's_warnings are the program's own codes. estimated_change_at_a_relaxed_volume_eV comes from the pressures and the bulk modulus, and isn't included in any value.", "lab_check": "This sort of host hasn't been checked. In metallic glasses, changes between guests in the main method's mean activation over the host's own atom missed those in measured activation energies of diffusion by 105% of their size.", "known_errors": "Sites differ, and one guest's barriers in one host scatter by a median 60% of their mean. A missed path leaves a barrier too high. Twice as many bowed paths from another seed moved 48 barriers by a mean of 0.000 eV (0.0% of their mean size). Going from the one k-point to the mesh moved 1309 barriers of voids and vacancies by a mean of 0.05 eV (5% of their mean size), and a 3×3×3 mesh then moved 16 voids' barriers by a mean of 0.02 eV (1% of their mean size). VASP's r²SCAN, on the same structures, differed from 23 barriers by a mean of 0.005 eV (0.5% of their mean size). The test of a top's order left 13 voids' barriers unchanged, 12 of them in metallic glasses. Three more, in trial cells of nitrides, gave no comparison, as the repeat found a lower start. No larger cell was tried.", "the_host": {"cells": "3 periodic cells with no surface, chosen from four or five for a low energy and no strong Bragg peak, though so small a cell can be partly ordered or demixed. Learned potentials quenched them from the melt (NEP89, under 1 GPa, at about 400 K/ps; PET-MAD-S 1.6 at about 700 K/ps), with springs to keep hot anions from pairing. The learned PET-MAD-S 1.6 annealed each briefly and kept whichever of 400 or more local disturbances, swaps of unlike atoms among them, lowered it, and r²SCAN relaxed it to about zero stress. Such a glass can still settle further, and a deposited film can be more porous, less pure or crystalline.", "atoms_in_a_cell": {"N": 40, "O": 24, "Ti": 56}, "in_r²SCAN_without_spin": {"density_g_cm3": 4.66, "one_cell's_rough_bulk_modulus_GPa": 180, "states_at_the_Fermi_level_per_eV_and_atom": 0.39, "mean_Bader_charges_e": {"N": -1.72, "O": -1.32, "Ti": 1.79}}}, "over_the_hops": {"on_Ti_sites": {"substitution_energy_eV": {"count": 4, "mean": {"r²SCAN": 3.15, "PBEsol": 3.3, "RPBE": 2.89}, "r²SCAN's_range": [2.7, 3.51], "r²SCAN's_standard_error": 0.21, "methods'_agreement_beyond_0.05_eV": {"on_each_member's_sign": {"agree": 4, "disagree": 0}, "on_each_pair's_order": {"agree": 4, "disagree": 0, "too_close_to_tell": 2}}}, "activation_over_the_host's_own_atom_eV": {"count": 3, "mean": {"r²SCAN": -0.21, "PBEsol": -0.29, "RPBE": -0.18}, "r²SCAN's_range": [-0.84, 0.25], "r²SCAN's_standard_error": 0.32, "methods'_agreement_beyond_0.05_eV": {"on_each_member's_sign": {"agree": 2, "disagree": 0, "too_close_to_tell": 1}, "on_each_pair's_order": {"agree": 3, "disagree": 0}}}}}, "hops": [{"hop": 1, "cell": 1, "between_sites_of": "Ti", "substitution_energy_eV": {"r²SCAN": 3.51, "PBEsol": 3.67, "RPBE": 3.26}, "activation_over_the_host's_own_atom_eV": {"r²SCAN": -0.04, "PBEsol": -0.15, "RPBE": -0.11}, "barrier_of_the_host's_own_atom_eV": {"r²SCAN": 1.15, "PBEsol": 1.36, "RPBE": 1.15}, "vacancy's_formation_energy_with_no_guest_eV": {"r²SCAN": 2.46, "PBEsol": 2.42, "RPBE": 1.74}, "in_r²SCAN": {"with_no_vacancy": {"distance_from_the_site_Å": 0.5, "neighbours": {"N": {"count": 3, "shortest_Å": 2.01, "mean_Å": 2.1}, "O": {"count": 1, "shortest_Å": 2.18, "mean_Å": 2.18}, "Ti": {"count": 7, "shortest_Å": 2.49, "mean_Å": 2.89}}, "charge_e": 0.33, "volume_Å³": 15.6, "moment_μB": 0.1, "cell's_moment_μB": 1.8}, "at_the_start": {"neighbours": {"N": {"count": 3, "shortest_Å": 2.01, "mean_Å": 2.07}, "O": {"count": 1, "shortest_Å": 2.16, "mean_Å": 2.16}, "Ti": {"count": 7, "shortest_Å": 2.45, "mean_Å": 2.92}}, "charge_e": 0.39, "volume_Å³": 15.4, "moment_μB": 0.0, "cell's_moment_μB": 1.1}, "at_the_top": {"neighbours": {"N": {"count": 2, "shortest_Å": 2.07, "mean_Å": 2.2}, "O": {"count": 2, "shortest_Å": 2.22, "mean_Å": 2.35}, "Ti": {"count": 7, "shortest_Å": 2.33, "mean_Å": 3.03}}, "charge_e": 0.13, "volume_Å³": 19.2, "moment_μB": 0.0, "atoms_near": "N 0.72 -1.18 -1.54; O -0.14 2.21 0.16; N -0.84 -2.13 0.40; Ti -1.03 1.46 -1.50; O 1.26 -1.32 1.67; Ti 1.23 -2.34 -0.13; Ti -1.27 -1.66 -1.65; N -2.28 0.13 1.93; O 2.25 1.61 1.26; N -1.20 0.06 -3.06; Ti 0.85 -0.30 -3.24; Ti 0.83 2.76 1.78; Ti -3.37 0.49 -0.13; Ti -2.66 -1.88 1.10; Ti -0.04 -2.69 2.23"}, "moving_most_across_the_top": "the guest", "at_the_end": {"neighbours": {"N": {"count": 1, "shortest_Å": 2.06, "mean_Å": 2.06}, "O": {"count": 1, "shortest_Å": 2.15, "mean_Å": 2.15}, "Ti": {"count": 7, "shortest_Å": 2.43, "mean_Å": 2.99}}, "charge_e": -0.01, "volume_Å³": 17.6, "moment_μB": 0.0, "cell's_moment_μB": 0.5}, "jump_Å": 3.37, "neighbours_left_behind": 9, "other_atoms_that_moved_over_1_Å": [], "band": [[0.0, 0.0], [0.3, 0.35], [0.9, 0.93], [1.5, 0.59], [2.1, 0.59], [2.7, 0.82], [3.2, 0.55], [3.4, 0.41]], "other_bands'_tops_eV": ["0.93"], "moved_with_spin": false, "rise_in_the_cell's_pressure_from_start_to_top_GPa": 0.29, "estimated_change_at_a_relaxed_volume_eV": {"barrier": -0.01}}}, {"hop": 2, "cell": 1, "between_sites_of": "Ti", "substitution_energy_eV": {"r²SCAN": 2.89, "PBEsol": 3.01, "RPBE": 2.61}, "activation_over_the_host's_own_atom_eV": {"r²SCAN": 0.25, "PBEsol": 0.14, "RPBE": 0.27}, "barrier_of_the_host's_own_atom_eV": {"r²SCAN": 0.71, "PBEsol": 0.8, "RPBE": 0.75}, "vacancy's_formation_energy_with_no_guest_eV": {"r²SCAN": 2.74, "PBEsol": 3.13, "RPBE": 2.19}, "in_r²SCAN": {"with_no_vacancy": {"distance_from_the_site_Å": 0.6, "neighbours": {"N": {"count": 3, "shortest_Å": 2.06, "mean_Å": 2.11}, "Ti": {"count": 9, "shortest_Å": 2.47, "mean_Å": 2.85}}, "charge_e": -0.07, "volume_Å³": 15.7, "moment_μB": 0.0, "cell's_moment_μB": 0.8}, "at_the_start": {"neighbours": {"N": {"count": 4, "shortest_Å": 2.05, "mean_Å": 2.12}, "Ti": {"count": 7, "shortest_Å": 2.55, "mean_Å": 2.93}}, "charge_e": 0.44, "volume_Å³": 15.7, "moment_μB": 0.0, "cell's_moment_μB": 0.5, "atoms_near": "N -0.05 -2.01 -0.41; N -1.83 0.02 -1.05; N 1.95 0.02 -0.82; N -0.07 2.12 0.62; Ti -1.44 1.91 -0.89; Ti 1.48 1.96 -0.87; Ti -2.13 -1.72 -0.35; Ti 2.01 -2.04 -0.51; N -1.69 -0.04 2.42; N 1.97 0.14 2.28; Ti 0.19 -0.08 3.08; O -0.17 2.39 -2.20; Ti 3.20 0.12 0.66; Ti -1.57 1.93 2.23; N 0.24 -2.13 2.67; Ti 1.46 2.55 2.07; Ti -0.07 -3.44 1.04; O -3.13 1.65 0.61"}, "at_the_top": {"neighbours": {"N": {"count": 4, "shortest_Å": 2.0, "mean_Å": 2.15}, "Ti": {"count": 4, "shortest_Å": 2.46, "mean_Å": 2.64}}, "charge_e": 0.35, "volume_Å³": 17.4, "moment_μB": 0.0, "cell's_moment_μB": 0.6}, "moving_most_across_the_top": "the guest", "jump_Å": 1.4, "neighbours_left_behind": 4, "other_atoms_that_moved_over_1_Å": [], "band": [[0.0, 0.0], [0.2, 0.08], [0.5, 0.25], [0.9, -0.01], [1.3, -0.35], [1.5, -0.42], [1.5, -0.28], [1.4, -0.15], [1.4, -0.26]], "band's_warnings": ["neb_end_point"], "moved_with_spin": false, "rise_in_the_cell's_pressure_from_start_to_top_GPa": 0.02, "estimated_change_at_a_relaxed_volume_eV": {"barrier": 0.0}}}, {"hop": 3, "cell": 2, "between_sites_of": "Ti", "substitution_energy_eV": {"r²SCAN": 3.49, "PBEsol": 3.51, "RPBE": 3.15}, "activation_over_the_host's_own_atom_eV": {"r²SCAN": -0.84, "PBEsol": -0.85, "RPBE": -0.71}, "barrier_of_the_host's_own_atom_eV": {"r²SCAN": 0.88, "PBEsol": 0.92, "RPBE": 0.84}, "vacancy's_formation_energy_with_no_guest_eV": {"r²SCAN": 2.26, "PBEsol": 2.71, "RPBE": 1.71}, "in_r²SCAN": {"with_no_vacancy": {"distance_from_the_site_Å": 0.4, "neighbours": {"N": {"count": 4, "shortest_Å": 2.04, "mean_Å": 2.1}, "O": {"count": 1, "shortest_Å": 2.47, "mean_Å": 2.47}, "Ti": {"count": 9, "shortest_Å": 2.5, "mean_Å": 2.98}}, "charge_e": 0.37, "volume_Å³": 15.1, "moment_μB": 0.0}, "at_the_start": {"neighbours": {"N": {"count": 4, "shortest_Å": 2.02, "mean_Å": 2.1}, "Ti": {"count": 8, "shortest_Å": 2.7, "mean_Å": 3.03}}, "charge_e": 0.39, "volume_Å³": 16.5, "moment_μB": 0.0, "atoms_near": "N 0.86 0.95 -1.56; N 1.84 -0.92 -0.12; N -0.46 -1.14 1.67; N -2.24 0.34 0.09; Ti -1.86 0.17 1.95; Ti 1.25 -2.10 1.32; O -1.12 -2.40 -1.00; Ti 1.73 -0.89 -2.14; Ti 0.00 2.79 -0.76; Ti -0.52 0.97 -2.93; Ti -2.69 -1.38 -0.85; Ti 0.73 -0.08 3.18; N -1.97 -0.31 -2.62; N 1.58 1.56 2.47; Ti -0.18 2.60 2.29; Ti -2.88 1.26 -1.60; N -1.47 2.48 -2.06"}, "at_the_top": {"neighbours": {"N": {"count": 3, "shortest_Å": 2.0, "mean_Å": 2.04}, "Ti": {"count": 8, "shortest_Å": 2.73, "mean_Å": 3.02}}, "charge_e": 0.21, "volume_Å³": 17.7, "moment_μB": 0.0}, "moving_most_across_the_top": "N, 2.7 Å from the guest", "at_the_end": {"neighbours": {"N": {"count": 4, "shortest_Å": 2.05, "mean_Å": 2.2}, "Ti": {"count": 7, "shortest_Å": 2.57, "mean_Å": 2.83}}, "charge_e": -0.12, "volume_Å³": 18.3, "moment_μB": 0.1, "cell's_moment_μB": 0.5}, "jump_Å": 1.32, "neighbours_left_behind": 3, "other_atoms_that_moved_over_1_Å": [], "band": [[0.0, 0.0], [0.3, 0.17], [0.6, -0.09], [0.7, -0.26], [1.3, -0.44], [1.4, -0.54], [1.3, -0.46]], "band's_warnings": ["neb_end_point"], "moved_with_spin": false, "rise_in_the_cell's_pressure_from_start_to_top_GPa": -0.09, "estimated_change_at_a_relaxed_volume_eV": {"barrier": 0.0}}}, {"hop": 4, "cell": 3, "between_sites_of": "Ti", "no_binding": "The guest's places with and without the vacancy are 1.4 Å apart, so the difference between two sites might count as binding.", "substitution_energy_eV": {"r²SCAN": 2.7, "PBEsol": 3.01, "RPBE": 2.53}, "barrier_of_the_host's_own_atom_eV": {"r²SCAN": 0.94, "PBEsol": 1.1, "RPBE": 1.04}, "vacancy's_formation_energy_with_no_guest_eV": {"r²SCAN": 1.98, "PBEsol": 2.32, "RPBE": 1.37}, "in_r²SCAN": {"with_no_vacancy": {"distance_from_the_site_Å": 0.7, "neighbours": {"N": {"count": 3, "shortest_Å": 2.04, "mean_Å": 2.11}, "Ti": {"count": 9, "shortest_Å": 2.43, "mean_Å": 2.8}}, "charge_e": -0.37, "volume_Å³": 16.3, "moment_μB": 0.0, "cell's_moment_μB": 0.1}, "at_the_start": {"neighbours": {"N": {"count": 3, "shortest_Å": 1.93, "mean_Å": 2.02}, "Ti": {"count": 7, "shortest_Å": 2.64, "mean_Å": 2.81}}, "charge_e": 0.15, "volume_Å³": 16.6, "moment_μB": 0.0, "cell's_moment_μB": 1.4}, "at_the_top": {"neighbours": {"N": {"count": 2, "shortest_Å": 2.07, "mean_Å": 2.25}, "O": {"count": 2, "shortest_Å": 2.13, "mean_Å": 2.3}, "Ti": {"count": 6, "shortest_Å": 2.46, "mean_Å": 2.9}}, "charge_e": 0.16, "volume_Å³": 17.8, "moment_μB": 0.0, "cell's_moment_μB": 0.0, "atoms_near": "N 1.57 -0.02 1.36; O -1.17 0.85 -1.56; N -2.29 -0.19 0.78; Ti -1.85 1.60 0.23; O 1.09 -1.69 -1.43; Ti 2.54 -0.17 -0.46; N -0.25 2.53 1.09; Ti 1.51 1.89 1.49; Ti 1.46 -1.84 1.88; N -0.42 -2.02 2.32; O -1.51 -2.72 -0.47; Ti -2.07 -2.09 1.32; Ti 0.10 1.56 -2.90; N 2.02 0.65 -2.52; N 2.99 1.82 0.06; Ti -0.14 -3.01 -1.80"}, "moving_most_across_the_top": "N, 3.1 Å from the guest", "at_the_end": {"neighbours": {"N": {"count": 2, "shortest_Å": 2.02, "mean_Å": 2.08}, "O": {"count": 3, "shortest_Å": 2.1, "mean_Å": 2.28}, "Ti": {"count": 6, "shortest_Å": 2.56, "mean_Å": 2.87}}, "charge_e": 0.41, "volume_Å³": 16.0, "moment_μB": 0.0, "cell's_moment_μB": 3.8}, "jump_Å": 1.82, "neighbours_left_behind": 5, "other_atoms_that_moved_over_1_Å": [], "band": [[0.0, 0.0], [0.2, 0.36], [0.5, 0.14], [0.9, 0.61], [1.7, 1.12], [1.7, 1.25], [1.7, 1.02], [1.7, 1.01], [1.8, 0.98]], "moved_with_spin": false, "rise_in_the_cell's_pressure_from_start_to_top_GPa": -0.35, "estimated_change_at_a_relaxed_volume_eV": {"barrier": 0.02}}}], "run_times": ["r²SCAN relaxations and elastic bands in our DFT code, for a hop into a vacancy, 4 runs (119 atoms): 23 to 35 s each on one H200.", "searches for lower electronic states, and single points in r²SCAN, PBEsol and RPBE, in our DFT code, 11 runs (119 to 120 atoms): 40 to 285 s each on one H200.", "a search for paths on the learned potential PET-MAD-S 1.6, 4 runs (119 atoms): 635 to 796 s each on 4 vCPUs (AMD EPYC).", "r²SCAN relaxations and elastic bands in our DFT code, for a hop into a vacancy, 4 runs (119 atoms): 646 to 1,349 s each on 16 vCPUs (AMD EPYC, Intel Xeon).", "r²SCAN relaxations in our DFT code, of a guest on the host's site, 4 runs (120 atoms): 154 to 304 s each on 8 vCPUs (AMD EPYC, Intel Xeon).", "searches for lower electronic states, and single points in r²SCAN, PBEsol and RPBE, in our DFT code, 4 runs (120 atoms): 1,332 to 3,743 s each on 16 vCPUs (AMD EPYC, Intel Xeon).", "r²SCAN relaxation of an element's crystal in our DFT code, 2 runs (1 to 2 atoms): 15 to 20 s each on 8 vCPUs (AMD EPYC).", "PBEsol relaxation of an element's crystal in our DFT code, 2 runs (1 to 2 atoms): 12 to 16 s each on 8 vCPUs (AMD EPYC).", "RPBE relaxation of an element's crystal in our DFT code, 2 runs (1 to 2 atoms): 12 s each on 8 vCPUs (AMD EPYC)."]}